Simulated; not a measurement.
{"material": "amorphous Al₀.₉Si₀.₁O₁.₅₅ on Ge", "family": "amorphous insulators on silicon, germanium and other cubic channels", "design": {"channel": "Ge", "host": "Al", "guest": "Si", "share": 0.1, "nitrogen": 0}, "what": "one cell of amorphous Al₀.₉Si₀.₁O₁.₅₅", "formula": "Al44O76Si5", "method": "Quenched from the melt with the learned potential PET-MAD, which also gave the vibrations, and relaxed with its cell in r²SCAN (our DFT code). The gap with vibrations is from one snapshot, so its difference from the gap at rest is noisy. A gap is at Γ. It passes over one filled level for every 20 anions, and up to as many empty ones that are spread over fewer than ten atoms. Our DFT code is version 0.2.0, and VASP is version 6.6.1, in our patched build r10. PET-MAD gives forces in two ways, as the gradient of its energy and by a quicker direct prediction, which needn't agree with it. This cell was quenched with the gradient, and the glasses in the method's own check against measurements with the direct forces. The optical permittivity is from r²SCAN in VASP.", "check_against_measurements": {"summary": "This method failed its check, against internal photoemission from one group on 12 channels and photoemission from seven groups on silicon. Between channels, a change in the insulator's conduction edge over the channel's valence edge was 0.68 eV off (root mean square), where 0.5 was allowed and predicting no change gives 0.70. A change of insulator was 0.69 eV off for electrons, against 0.64, and 0.87 for holes, against 0.92. Without silica, both were about twice as far off as predicting no change. Against internal photoemission, the conduction edges of insulators other than silica lay 0.5 eV too low on silicon, on average, and 0.5 eV too high on germanium. Barriers for holes were 0.7 eV too high on average, and Al₂O₃'s and HfO₂'s on silicon 0.9 to 2.3 eV too high. Nine of the alloy channels weren't compared, SiGe among them. The channel's gap, which the barrier for electrons subtracts, is unchecked, as are the density, the permittivity and the bonds.", "properties": {}}, "caveats": ["By our own rule, a cell is partly crystallised if its cations' strongest Bragg peak is over half a perfect crystal's. Glassy ones have 0.15 to 0.4 of it, and some lie between.", "The hybrid's gaps of these glasses can miss those of real films by about 2 eV either way. Silica's is 9.9 eV against a measured 8.9 (Afanas'ev and Stesmans, 2000)."], "quench_ps": 13.8, "partly_crystallised": false, "density_g_cm3": 2.76, "optical_permittivity_zz": 2.531, "gap_ev": {"r2scan": 4.578, "hse06": 5.687, "dielectric_dependent_pbe0": 7.901, "dielectric_dependent_pbe0_with_vibrations": 7.637}, "cations": {"Al": {"anions_around": 4.432, "median_bond_angstrom": 1.8}, "Si": {"anions_around": 4.2, "median_bond_angstrom": 1.623}}, "largest_force_left_ev_angstrom": 0.033, "structure_from_learned_potential": {"lattice_angstrom": [[11.599, 0.0, 0.0], [0.0, 11.599, 0.0], [0.0, 0.0, 11.599]], "sites_fractional": [["O", 0.9341, 0.4624, 0.0461], ["O", 0.9533, 0.0494, 0.387], ["O", 0.2159, 0.9049, 0.046], ["O", 0.5009, 0.3316, 0.7473], ["Al", 0.1452, 0.6783, 0.357], ["O", 0.2225, 0.355, 0.0737], ["Al", 0.3344, 0.6309, 0.8048], ["O", 0.789, 0.6479, 0.0374], ["Al", 0.153, 0.0148, 0.9164], ["O", 0.0037, 0.6601, 0.4159], ["O", 0.6487, 0.8113, 0.1122], ["O", 0.5536, 0.1492, 0.6049], ["Al", 0.4045, 0.4372, 0.8117], ["O", 0.4844, 0.5733, 0.7766], ["Al", 0.202, 0.2672, 0.9406], ["O", 0.1161, 0.1293, 0.5486], ["Al", 0.0543, 0.2461, 0.765], ["Al", 0.1866, 0.7681, 0.102], ["Al", 0.4532, 0.9567, 0.8625], ["Al", 0.6835, 0.1697, 0.3809], ["Al", 0.5421, 0.7062, 0.7888], ["Si", 0.9958, 0.1218, 0.1135], ["Al", 0.8119, 0.3351, 0.5064], ["Al", 0.2602, 0.8687, 0.7546], ["O", 0.111, 0.9091, 0.8009], ["Al", 0.0496, 0.0168, 0.4917], ["Al", 0.6501, 0.1138, 0.9207], ["O", 0.1462, 0.3114, 0.6685], ["Al", 0.0311, 0.5089, 0.4437], ["O", 0.9018, 0.2219, 0.0747], ["O", 0.5138, 0.9508, 0.2523], ["Al", 0.2294, 0.2052, 0.5898], ["O", 0.8681, 0.8062, 0.78], ["O", 0.0307, 0.0391, 0.01], ["O", 0.7251, 0.3479, 0.6379], ["O", 0.0748, 0.3478, 0.8825], ["Al", 0.9919, 0.8741, 0.7171], ["Al", 0.6809, 0.3696, 0.2569], ["O", 0.8405, 0.5971, 0.273], ["O", 0.7631, 0.7652, 0.4675], ["O", 0.5536, 0.8881, 0.4732], ["O", 0.6592, 0.9629, 0.8406], ["Al", 0.5743, 0.9369, 0.1145], ["Al", 0.7223, 0.8312, 0.801], ["O", 0.2306, 0.723, 0.4866], ["O", 0.356, 0.1106, 0.4669], ["O", 0.292, 0.3255, 0.5173], ["O", 0.3142, 0.3054, 0.294], ["O", 0.491, 0.969, 0.7071], ["O", 0.4522, 0.9497, 0.0225], ["O", 0.3398, 0.5303, 0.9236], ["Al", 0.242, 0.2206, 0.1731], ["Al", 0.4212, 0.0493, 0.331], ["O", 0.7072, 0.1604, 0.7787], ["O", 0.5985, 0.5735, 0.505], ["O", 0.8883, 0.8477, 0.2908], ["O", 0.5628, 0.4694, 0.2912], ["O", 0.6422, 0.7575, 0.6851], ["O", 0.302, 0.979, 0.8511], ["Si", 0.256, 0.8657, 0.4781], ["O", 0.3302, 0.3096, 0.8683], ["Al", 0.2625, 0.5082, 0.0525], ["Al", 0.9144, 0.6593, 0.7225], ["Si", 0.8684, 0.9817, 0.3055], ["O", 0.844, 0.3756, 0.868], ["Al", 0.4026, 0.2595, 0.4232], ["O", 0.936, 0.4034, 0.4715], ["O", 0.2984, 0.9152, 0.6053], ["Al", 0.2917, 0.4586, 0.3084], ["O", 0.1386, 0.1506, 0.8424], ["O", 0.384, 0.5166, 0.413], ["O", 0.5104, 0.36, 0.4951], ["O", 0.3516, 0.8982, 0.3825], ["O", 0.1234, 0.5307, 0.5672], ["O", 0.7073, 0.3378, 0.4002], ["O", 0.3497, 0.5233, 0.1801], ["Si", 0.6611, 0.6971, 0.0376], ["O", 0.1299, 0.9042, 0.4459], ["Al", 0.5782, 0.301, 0.6207], ["Al", 0.9759, 0.4615, 0.9008], ["Al", 0.4138, 0.0455, 0.5995], ["Al", 0.4155, 0.2096, 0.7972], ["O", 0.9912, 0.5773, 0.8149], ["O", 0.7478, 0.4223, 0.1354], ["O", 0.154, 0.5204, 0.341], ["Al", 0.8688, 0.7153, 0.358], ["Al", 0.6241, 0.0472, 0.7031], ["O", 0.3365, 0.1495, 0.6836], ["Al", 0.699, 0.9071, 0.4822], ["O", 0.8797, 0.0509, 0.1807], ["O", 0.5019, 0.1147, 0.8758], ["Al", 0.8221, 0.3451, 0.0204], ["O", 0.7367, 0.0076, 0.3635], ["O", 0.0962, 0.1739, 0.1916], ["O", 0.1807, 0.6355, 0.0406], ["Al", 0.7918, 0.2855, 0.7613], ["Al", 0.841, 0.5482, 0.1336], ["O", 0.5624, 0.6049, 0.0719], ["Al", 0.7631, 0.1473, 0.1148], ["O", 0.7346, 0.9861, 0.613], ["O", 0.3019, 0.5003, 0.7122], ["Al", 0.4889, 0.8321, 0.3493], ["O", 0.4143, 0.7853, 0.8234], ["O", 0.9152, 0.2068, 0.7075], ["Si", 0.5186, 0.49, 0.4314], ["O", 0.3308, 0.0881, 0.2141], ["Al", 0.4908, 0.5844, 0.2012], ["O", 0.1776, 0.7642, 0.2464], ["O", 0.5253, 0.169, 0.3617], ["O", 0.8131, 0.5983, 0.6363], ["Al", 0.2233, 0.4261, 0.6125], ["O", 0.6448, 0.7359, 0.8981], ["O", 0.9583, 0.9816, 0.6159], ["Al", 0.3216, 0.0118, 0.0798], ["Al", 0.1498, 0.6723, 0.6127], ["O", 0.4899, 0.6998, 0.2921], ["O", 0.7066, 0.2155, 0.2344], ["O", 0.7095, 0.2367, 0.994], ["Al", 0.8532, 0.0922, 0.6126], ["O", 0.2563, 0.1405, 0.0242], ["O", 0.6681, 0.042, 0.0597], ["O", 0.2332, 0.7175, 0.7304], ["O", 0.7956, 0.1793, 0.5028], ["O", 0.0217, 0.7434, 0.6439], ["Al", 0.6992, 0.6645, 0.5705]]}, "structure_after_r2scan": {"lattice_angstrom": [[11.922, -0.108, -0.146], [-0.108, 11.089, -0.388], [-0.146, -0.388, 11.594]], "sites_fractional": [["O", 0.9497, 0.4784, 0.0469], ["O", 0.9252, 0.0459, 0.4229], ["O", 0.202, 0.8957, 0.0373], ["O", 0.4926, 0.3082, 0.7509], ["Al", 0.1335, 0.693, 0.3638], ["O", 0.218, 0.3485, 0.064], ["Al", 0.3502, 0.6263, 0.8127], ["O", 0.8013, 0.6825, 0.0602], ["Al", 0.1091, 0.0184, 0.943], ["O", 0.9972, 0.6455, 0.408], ["O", 0.6512, 0.832, 0.1293], ["O", 0.5704, 0.1371, 0.595], ["Al", 0.4005, 0.4173, 0.813], ["O", 0.4899, 0.5493, 0.7775], ["Al", 0.1913, 0.259, 0.9267], ["O", 0.1615, 0.0868, 0.4748], ["Al", 0.0476, 0.2375, 0.7485], ["Al", 0.1796, 0.758, 0.0964], ["Al", 0.4593, 0.9355, 0.8516], ["Al", 0.6667, 0.2434, 0.385], ["Al", 0.5607, 0.6823, 0.7965], ["Si", 0.9823, 0.1267, 0.1362], ["Al", 0.8064, 0.3947, 0.5304], ["Al", 0.2254, 0.8712, 0.78], ["O", 0.0884, 0.9014, 0.8286], ["Al", 0.0517, 0.9945, 0.4849], ["Al", 0.6473, 0.1148, 0.9275], ["O", 0.1492, 0.2627, 0.6487], ["Al", 0.0426, 0.4958, 0.441], ["O", 0.9041, 0.2384, 0.1041], ["O", 0.49, 0.9624, 0.262], ["Al", 0.2535, 0.1741, 0.5556], ["O", 0.8691, 0.8012, 0.7617], ["O", 0.9944, 0.0293, 0.0301], ["O", 0.7223, 0.367, 0.6593], ["O", 0.0893, 0.3604, 0.8578], ["Al", 0.9919, 0.8775, 0.7121], ["Al", 0.7211, 0.439, 0.2603], ["O", 0.8194, 0.5781, 0.2773], ["O", 0.7606, 0.7645, 0.4685], ["O", 0.5513, 0.9132, 0.4799], ["O", 0.682, 0.9678, 0.843], ["Al", 0.5595, 0.9467, 0.1265], ["Al", 0.7356, 0.8257, 0.8135], ["O", 0.2276, 0.7047, 0.5027], ["O", 0.3852, 0.1287, 0.4414], ["O", 0.2974, 0.3233, 0.5243], ["O", 0.298, 0.3036, 0.2878], ["O", 0.5061, 0.958, 0.7008], ["O", 0.4528, 0.9333, 0.0181], ["O", 0.3543, 0.5219, 0.9302], ["Al", 0.2315, 0.2172, 0.164], ["Al", 0.4289, 0.1028, 0.2945], ["O", 0.6939, 0.174, 0.7835], ["O", 0.5821, 0.5971, 0.5096], ["O", 0.8962, 0.8394, 0.2971], ["O", 0.5806, 0.4966, 0.2825], ["O", 0.6574, 0.7404, 0.698], ["O", 0.3132, 0.9724, 0.8606], ["Si", 0.2336, 0.8554, 0.5076], ["O", 0.3193, 0.2807, 0.8547], ["Al", 0.2673, 0.5021, 0.0474], ["Al", 0.9156, 0.6498, 0.7018], ["Si", 0.8544, 0.9758, 0.3123], ["O", 0.8644, 0.3631, 0.8731], ["Al", 0.4034, 0.2984, 0.4208], ["O", 0.9348, 0.4002, 0.465], ["O", 0.2139, 0.9043, 0.637], ["Al", 0.2946, 0.4637, 0.3016], ["O", 0.0969, 0.1395, 0.8462], ["O", 0.4135, 0.468, 0.3977], ["O", 0.5331, 0.3551, 0.5097], ["O", 0.3507, 0.9, 0.4594], ["O", 0.1198, 0.5111, 0.5781], ["O", 0.6997, 0.4168, 0.4181], ["O", 0.3526, 0.5262, 0.177], ["Si", 0.6698, 0.7113, 0.0519], ["O", 0.1147, 0.8598, 0.4326], ["Al", 0.5856, 0.2931, 0.6375], ["Al", 0.9881, 0.4662, 0.9007], ["Al", 0.4531, 0.0284, 0.5627], ["Al", 0.4107, 0.1768, 0.7866], ["O", 0.9721, 0.5729, 0.8062], ["O", 0.7537, 0.4411, 0.1123], ["O", 0.1624, 0.5214, 0.3473], ["Al", 0.8659, 0.7068, 0.3662], ["Al", 0.6395, 0.0417, 0.6996], ["O", 0.3506, 0.1134, 0.6548], ["Al", 0.6948, 0.9115, 0.4735], ["O", 0.871, 0.0624, 0.2045], ["O", 0.5017, 0.1035, 0.8818], ["Al", 0.8358, 0.3462, 0.0205], ["O", 0.7265, 0.9865, 0.3503], ["O", 0.0944, 0.1698, 0.2043], ["O", 0.1752, 0.6194, 0.0245], ["Al", 0.7953, 0.2827, 0.7599], ["Al", 0.8513, 0.5628, 0.1256], ["O", 0.5732, 0.6148, 0.0797], ["Al", 0.756, 0.168, 0.1353], ["O", 0.7497, 0.9958, 0.5994], ["O", 0.2966, 0.4879, 0.7219], ["Al", 0.4634, 0.8522, 0.3649], ["O", 0.4418, 0.7683, 0.8289], ["O", 0.9094, 0.2149, 0.6818], ["Si", 0.553, 0.4798, 0.4269], ["O", 0.3391, 0.0993, 0.1726], ["Al", 0.4923, 0.5949, 0.2013], ["O", 0.1755, 0.7488, 0.2394], ["O", 0.5268, 0.2237, 0.3252], ["O", 0.8186, 0.5753, 0.6004], ["Al", 0.2141, 0.4019, 0.6238], ["O", 0.6612, 0.7316, 0.9087], ["O", 0.9769, 0.992, 0.6172], ["Al", 0.3184, 0.0032, 0.0357], ["Al", 0.1585, 0.6589, 0.6312], ["O", 0.4665, 0.7158, 0.2951], ["O", 0.7304, 0.2697, 0.2533], ["O", 0.727, 0.233, 0.9988], ["Al", 0.8581, 0.1049, 0.5621], ["O", 0.2185, 0.1251, 0.011], ["O", 0.6456, 0.0652, 0.0836], ["O", 0.2357, 0.7108, 0.7588], ["O", 0.7728, 0.2178, 0.4914], ["O", 0.029, 0.7337, 0.6433], ["Al", 0.7015, 0.6642, 0.5683]]}, "run_times": ["r²SCAN and HSE06 on the channel's crystal in our DFT code (8 atoms): 44 s on 16 vCPUs (Intel Xeon).", "melt and quench of the insulator on the channel with PET-MAD, 10 runs (257 atoms): 643 to 1,427 s each on 16 vCPUs (AMD EPYC, Intel Xeon).", "r²SCAN relaxation of the stack in our DFT code, 10 runs (257 atoms): 237 to 560 s each on 16 vCPUs (AMD EPYC, Intel Xeon).", "melt, quench and vibrations of the glass with PET-MAD, on its energy's gradient, 6 runs (125 atoms): 4,463 to 4,611 s each on 4 vCPUs (AMD EPYC).", "r²SCAN relaxation of the glass in our DFT code, 6 runs (125 atoms): 143 to 1,448 s each on 16 vCPUs (AMD EPYC, Intel Xeon).", "levels of the glass in our DFT code, once with HSE06 and twice with dielectric-dependent PBE0, 6 runs (125 atoms): 157 to 767 s each on 16 vCPUs (AMD EPYC, Intel Xeon)."]}